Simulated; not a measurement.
{"formula": "Rb3AgS2", "space_group": "Ibam", "property": "refractive index and optical absorption", "method": {"name": "r²SCAN+rVV10 by independent particles, moved to HSE06's gap, without excitons, local fields, phonons or spin–orbit coupling", "program": "dft", "known_error": "In our tests on 54 crystals with direct gaps over 1.2 eV, it missed the refractive index measured below the gap by 3% on average, while Abbe numbers were about a quarter too high, and absorption near the edge was often only half the measured."}, "notes": ["The onsets share the error of HSE06's gap. In our tests on 80 compounds of Cu or Ag, HSE06 missed the measured gap by 0.35 eV on average, and was usually too narrow.", "The remaining notes are on the crystal's structure and ground state.", "r²SCAN+rVV10 puts Cu's and Ag's filled d levels too high, so such a compound's gap is typically 0.6 to 1.1 eV too narrow, and can close."], "caution": "The crystal's structure or ground state is in some doubt; see the notes after the results.", "structure": {"cell": {"a": 7.238, "b": 13.676, "c": 8.469}, "sites": [["Rb", "4a", 0, 0, 0.25], ["Rb", "8g", 0, 0.2645, 0.25], ["Ag", "4d", 0.5, 0, 0], ["S", "8j", 0.2424, 0.3813, 0]], "relaxed_in": "r²SCAN+rVV10", "starting_structure": "a calculated one, made by putting other elements into a structure from the Materials Project or the Crystallography Open Database and relaxing it with the learned potential PET-OMat"}, "values": {"refractive_index_at_long_wavelengths": 1.87, "electronic_permittivity": 3.51, "refractive_index_at_589_nm": 1.95, "refractive_index_at_589_nm_by_polarisation": {"along a": 1.98, "along b": 1.99, "along c": 1.89}, "birefringence_at_long_wavelengths": 0.084, "birefringence_at_589_nm": 0.102, "abbe_number": 14, "onset_of_direct_absorption_at_1_per_μm_eV": 3.67, "onset_above_band_gap_eV": 0.78, "onset_of_direct_absorption_at_10_per_μm_eV": 4.04, "direct_absorption_at_589_nm_per_μm": 0, "efficiency_of_an_ideal_solar_cell_0.5_μm_thick_by_direct_absorption_percent": 1.0}, "ground_state": {"method": "r²SCAN+rVV10", "program": "dft", "energy_above_hull_meV_per_atom": 58, "magnetic_order": "none"}, "notes_on_the_results": {"notes": ["Every transition is moved up by 0.72 eV, which makes the least direct gap 2.89 eV, as in HSE06. That is also its band gap.", "The transition across r²SCAN+rVV10's least direct gap, at Γ, is forbidden or nearly so: its Kane energy 2|p|²/m is under 0.01 eV. The first transition at that point whose mean Kane energy is 1 eV or more lies 0.81 eV higher.", "Direct absorption that is under 1 per μm, but can still matter in a thick piece, begins at the least direct gap of 2.89 eV.", "Some polarisation reaches 1 per μm at 3.59 eV, and at 3.75 eV all of them do, a spread of 0.15 eV. By axis, it is first reached at 3.59 eV along a, 3.75 eV along b and 3.66 eV along c.", "Up to 10 eV, the mean ε₂, smoothed by 0.1 eV, has peaks of 5.0 at 5.4 eV and 3.0 at 7.1 eV.", "Sunlight (AM1.5G) offers 2.5 mA/cm² above the band gap of 2.89 eV, of which a film 500 nm thick on a mirror, with no reflection at its front, absorbs 0.4. With only the radiative loss of a perfect absorber with that gap, a film's efficiency would be 1.0%.", "The remaining notes are on the crystal's structure and ground state.", "The crystal lies 58 meV per atom above another structure of this formula, one built by analogy with a form of Rb₃AgSe₂, in space group R-3c."]}, "run_times": {"this_property": ["HSE06 single point with band energies (12 atoms, 32 k-points, bands at 3 k-points): 15 s on 16 vCPUs (AMD EPYC).", "r²SCAN+rVV10 single point with independent-particle optics (12 atoms, 48 k-points, 130 bands, k·p interpolation between the k-points): 47 s on 4 vCPUs (Intel Xeon).", "r²SCAN+rVV10 single point with independent-particle optics (12 atoms, 48 k-points, 1 k-point for the optics, 25 empty bands): 26 s on 4 vCPUs (Intel Xeon).", "Together these used 8.9 vCPU-minutes."]}}